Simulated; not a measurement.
{"formula": "LaMg3Pd", "space_group": "P2_1/m", "property": "plasma frequency and Fermi velocity", "method": {"name": "r²SCAN", "program": "The DFT code and BoltzTraP2 26.3.1", "known_error": "In our tests on 28 metals, its plasma frequencies missed the measured ones by 13% in the median and were mostly too high, most of all in the magnets Fe and FeSn, at 1.7 and 2.6 times the measured."}, "notes": ["BoltzTraP2 interpolated the bands from 649 irreducible k-points. The sums over the Fermi surface are at 300 K, without spin–orbit coupling. The plasma frequency is Drude's, unscreened. All electrons are taken to have one mean free path λ, which isn't calculated. Correlations that make electrons heavier are left out."], "values": {"plasma_frequency_eV": 3.28, "rms_fermi_velocity_1e5_m_per_s": 4.66, "resistivity_times_mean_free_path_1e-16_ohm_m2": 22.9, "lowest_plasma_frequency_eV": 2.91, "highest_plasma_frequency_eV": 3.67, "resistivity_times_mean_free_path_along_best_axis_1e-16_ohm_m2": 19.4, "resistivity_times_mean_free_path_along_worst_axis_1e-16_ohm_m2": 29.1}, "structure": {"cell": {"a": 5.665, "b": 5.999, "c": 7.496, "beta": 110.47}, "sites": [["La", "2e", 0.0821, 0.25, 0.3794], ["Mg", "2e", 0.0421, 0.25, 0.8866], ["Mg", "4f", 0.48, 0.5051, 0.1989], ["Pd", "2e", 0.6625, 0.25, 0.5307]], "relaxed_in": "r²SCAN", "starting_structure": "a calculated one from the Alexandria database"}, "ground_state": {"method": "r²SCAN", "program": "dft", "energy_above_hull_meV_per_atom": 47, "magnetic_order": "none"}, "notes_on_the_results": {"notes": ["The plasma frequency is 3.67 eV at 10° from c, 3.21 along b and 2.91 at 10° from the normal to the bc plane, with a root mean square of 3.28. On their own k-mesh, these sums have 0.45 states per eV and atom at the Fermi level.", "The resistivity times λ is 19.4 × 10⁻¹⁶ Ω m² at 14° from c, 22.2 along b and 29.1 at 14° from the normal to the bc plane, with a harmonic mean of 22.9."]}, "run_times": {"this_property": ["r²SCAN single point with band energies, 5 runs (10 atoms, 200 k-points): from 12 s (bands at 104 k-points) to 20 s (bands at 649 k-points) on 16 vCPUs, summing to 81 s.", "BoltzTraP2, band interpolation and Boltzmann transport, 3 runs (10 atoms, 6 bands): from 3 s (104 irreducible k-points) to 6 s (649 irreducible k-points) on 4 vCPUs (AMD EPYC), summing to 12 s.", "Together these used 22 vCPU-minutes."]}}